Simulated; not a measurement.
{"material": "amorphous Hf₄₈Y₂₅La₁₈Al₉ oxide", "family": "amorphous high-κ oxides", "design": {"base": "Hf", "second": "La", "second_percent": 18, "third": "Y", "third_percent": 25, "fourth": "Al", "fourth_percent": 9, "nitrogen": 0}, "nominal_atomic_percent": {"Al": 3.28, "Hf": 17.52, "La": 6.57, "O": 63.5, "Y": 9.12}, "method": "One cell of this glass, which learned potentials quenched from the melt and DFT then relaxed. One cell's values scatter about the glass's. Springs kept the hot anions from pairing. So fast a quench leaves more disorder than a real glass has, and the composition may really crystallise or unmix. VASP then calculated the cells in r²SCAN+rVV10 at one k-point, without spin. A learned potential proposes how the ions follow a strain or a field, and directions in which it slides are pinned. That can leave one cell's modulus a fifth too high. The moduli are Voigt's averages, an upper bound. Neighbours are counted within 1.32 times the cation's usual distance to its three nearest anions, and their means are over the cations. The mean bond length averages each kind of bond's median. The formation energy is from the elements' crystals and molecules, with no correction. The electrons' responses are plain r²SCAN's. The spectrum is of independent electrons on a finer mesh, with the empty bands raised by HSE06's shift. Tauc's line is fitted where α is 30,000 to 200,000 per cm, and no gap is given where it ends well below the cells' lowest transitions. The index is at 633 nm, from ε∞ in a finite field, with that spectrum's dispersion.", "check_against_measurements": {"summary": "Against measurements on dense films and bulk glasses of oxides and oxynitrides, this method's mean error, and its root-mean-square error in a change, were: density 1% low and 5% (45 cases); Young's modulus 18% low and 21% (29 cases); index 1% high and 3% (34 cases); dielectric constant κ 3% low and 37% (76 cases); Tauc gap 13% low and 23% (31 cases, and 1 with no value). Over amorphous materials of all sorts, they were 1% high and 2% for 50 bond lengths, and 1% high and 13% for 53 coordination numbers. No formation energy or thermal conductivity was compared.", "properties": {"density": {"bar": "met", "least_change_taken_as_resolved": "12%"}, "Young's modulus": {"bar": "missed, with an error in a change of 21% (23% among films), against a bar of 11% and 64% for predicting no change", "least_change_taken_as_resolved": "26%"}, "refractive index": {"bar": "missed, with an error in a change of 4.1% among films, against a bar of 3.5% and 19% for predicting no change", "least_change_taken_as_resolved": "7%"}, "dielectric constant κ": {"bar": "missed, with an error in a change of 37% (45% among films), against a bar of 15% and 90% for predicting no change", "least_change_taken_as_resolved": "57%"}, "Tauc gap": {"bar": "missed, with an error in a change of 23%, against a bar of 9% and 39% for predicting no change", "least_change_taken_as_resolved": "26%"}, "mean bond length": {"bar": "missed, with an error in a change of 2.7% among films, against a bar of 2% and 22% for predicting no change", "least_change_taken_as_resolved": "4%"}, "mean coordination number": {"bar": "missed, with an error in a change of 13% (15% among films), against a bar of 10% and 69% for predicting no change", "least_change_taken_as_resolved": "17%"}}}, "atoms_in_the_cell": {"Al": 4, "Hf": 17, "La": 7, "O": 64, "Y": 9}, "density_g_per_cm3": 7.419, "youngs_modulus_gpa": 117.131, "mean_coordination": 6.514, "mean_bond_length_angstrom": 2.229, "formation_energy_ev_per_atom": -3.713, "static_dielectric_constant": 22.044, "refractive_index": 2.047, "tauc_gap_ev": 5.257, "bulk_modulus_gpa": 99.107, "shear_modulus_gpa": 44.946, "electronic_dielectric_constant": 4.073, "hse06_gap_between_levels_at_gamma_ev": 5.096, "failures": [], "structure_from_the_learned_potential": {"cubic_cell_side_angstrom": 11.015, "positions_angstrom": {"Al": [[3.352, 3.797, 4.728], [10.466, 6.152, 8.42], [7.987, 9.588, 4.756], [6.004, 5.632, 0.566]], "Hf": [[2.145, 10.602, 8.694], [10.791, 10.504, 6.39], [5.728, 2.796, 7.17], [8.205, 7.063, 2.881], [10.85, 8.238, 3.982], [4.69, 2.887, 1.993], [5.753, 0.377, 10.15], [10.77, 8.714, 10.047], [2.222, 1.148, 4.942], [3.639, 2.857, 9.897], [10.405, 5.89, 0.864], [8.103, 4.708, 5.991], [2.049, 6.955, 7.204], [10.968, 0.475, 3.092], [5.39, 8.762, 2.14], [1.563, 9.415, 1.548], [5.599, 0.836, 4.4]], "La": [[8.003, 0.026, 1.699], [7.945, 7.957, 7.167], [0.718, 3.016, 7.838], [0.843, 2.564, 0.502], [3.276, 8.929, 4.777], [3.578, 8.058, 10.03], [2.796, 5.979, 2.064]], "O": [[6.547, 7.049, 1.496], [0.059, 1.093, 5.082], [4.48, 4.494, 3.312], [4.605, 7.437, 3.404], [6.415, 9.134, 5.728], [2.218, 1.382, 9.513], [10.652, 9.423, 2.267], [4.148, 10.267, 9.443], [3.541, 6.902, 5.857], [6.234, 4.048, 1.283], [9.011, 7.335, 0.979], [5.002, 10.294, 3.306], [9.186, 9.87, 10.714], [0.926, 0.334, 1.251], [9.946, 1.311, 7.354], [3.901, 2.128, 3.914], [7.5, 1.461, 10.656], [3.525, 8.8, 1.317], [0.688, 7.466, 8.717], [0.705, 8.564, 5.823], [9.245, 7.659, 9.122], [1.685, 7.943, 3.157], [6.567, 5.965, 6.579], [7.43, 8.979, 2.972], [8.985, 4.41, 1.283], [2.922, 8.978, 7.599], [6.219, 9.797, 0.472], [3.186, 3.56, 0.839], [7.661, 3.386, 7.561], [4.505, 4.022, 6.087], [9.431, 3.615, 4.905], [5.14, 3.819, 8.937], [1.203, 2.185, 3.129], [1.833, 10.546, 3.647], [2.208, 5.061, 4.143], [7.002, 10.547, 8.772], [0.738, 5.374, 7.292], [8.792, 7.88, 4.755], [6.306, 1.756, 2.615], [8.783, 10.111, 6.539], [1.943, 3.818, 9.539], [10.196, 6.447, 3.108], [7.444, 5.502, 3.961], [3.32, 6.329, 8.533], [10.076, 2.367, 9.928], [7.022, 5.701, 10.135], [0.752, 7.512, 0.548], [9.221, 5.85, 7.149], [1.659, 0.394, 6.856], [10.172, 5.219, 9.939], [3.97, 0.139, 5.599], [0.002, 10.156, 8.538], [5.981, 7.988, 8.786], [6.874, 3.072, 5.09], [2.001, 3.006, 5.678], [9.419, 1.677, 2.521], [4.659, 1.637, 0.293], [4.884, 1.447, 8.496], [6.312, 0.992, 6.376], [0.757, 4.687, 1.734], [4.402, 6.155, 0.162], [7.593, 0.245, 4.221], [9.953, 10.09, 4.413], [1.645, 9.575, 10.436]], "Y": [[8.332, 3.73, 10.276], [0.389, 4.03, 3.904], [5.41, 5.884, 8.458], [7.535, 8.102, 10.505], [7.828, 3.435, 2.925], [9.033, 0.481, 9.18], [8.516, 1.563, 5.761], [5.242, 5.925, 4.822], [5.291, 10.191, 7.36]]}}, "structure_relaxed_by_dft": {"cubic_cell_side_angstrom": 10.995, "positions_angstrom": {"Al": [[3.364, 3.788, 4.726], [10.432, 6.154, 8.401], [7.973, 9.567, 4.739], [6.001, 5.612, 0.551]], "Hf": [[2.128, 10.593, 8.689], [10.772, 10.476, 6.389], [5.752, 2.791, 7.162], [8.193, 7.038, 2.864], [10.827, 8.227, 3.971], [4.68, 2.865, 1.994], [5.733, 0.371, 10.135], [10.742, 8.695, 10.042], [2.22, 1.151, 4.943], [3.65, 2.861, 9.884], [10.389, 5.88, 0.857], [8.089, 4.699, 5.971], [2.024, 6.934, 7.183], [10.954, 0.485, 3.091], [5.378, 8.739, 2.137], [1.574, 9.411, 1.553], [5.592, 0.816, 4.405]], "La": [[7.996, 0.013, 1.681], [7.908, 7.939, 7.142], [0.716, 2.989, 7.83], [0.836, 2.566, 0.504], [3.269, 8.906, 4.78], [3.538, 8.038, 10.001], [2.804, 5.973, 2.049]], "O": [[6.538, 7.024, 1.498], [0.055, 1.095, 5.08], [4.492, 4.471, 3.31], [4.575, 7.414, 3.393], [6.381, 9.123, 5.689], [2.214, 1.392, 9.511], [10.626, 9.429, 2.255], [4.122, 10.254, 9.423], [3.577, 6.893, 5.888], [6.217, 4.027, 1.263], [9.003, 7.337, 0.966], [4.978, 10.267, 3.3], [9.154, 9.857, 10.705], [0.953, 0.349, 1.256], [9.928, 1.29, 7.34], [3.896, 2.118, 3.918], [7.473, 1.467, 10.63], [3.515, 8.766, 1.308], [0.679, 7.459, 8.697], [0.71, 8.535, 5.816], [9.223, 7.65, 9.095], [1.676, 7.937, 3.15], [6.564, 5.95, 6.556], [7.411, 8.961, 2.96], [8.954, 4.428, 1.276], [2.896, 8.956, 7.595], [6.187, 9.768, 0.466], [3.181, 3.558, 0.839], [7.687, 3.377, 7.569], [4.51, 4.011, 6.097], [9.421, 3.599, 4.885], [5.178, 3.811, 8.937], [1.209, 2.186, 3.143], [1.823, 10.534, 3.65], [2.234, 5.072, 4.158], [6.992, 10.498, 8.77], [0.714, 5.358, 7.268], [8.776, 7.867, 4.728], [6.295, 1.748, 2.624], [8.759, 10.08, 6.515], [1.969, 3.827, 9.495], [10.182, 6.431, 3.097], [7.439, 5.485, 3.952], [3.271, 6.296, 8.531], [10.062, 2.366, 9.905], [7.014, 5.707, 10.098], [0.762, 7.49, 0.545], [9.205, 5.856, 7.116], [1.646, 0.411, 6.857], [10.153, 5.217, 9.915], [3.958, 0.13, 5.604], [10.987, 10.132, 8.528], [5.946, 7.974, 8.739], [6.863, 3.071, 5.112], [2.005, 3.01, 5.675], [9.406, 1.68, 2.492], [4.642, 1.62, 0.306], [4.888, 1.446, 8.488], [6.31, 0.982, 6.373], [0.758, 4.684, 1.741], [4.406, 6.146, 0.148], [7.584, 0.239, 4.205], [9.944, 10.072, 4.413], [1.627, 9.568, 10.424]], "Y": [[8.296, 3.732, 10.226], [0.4, 4.045, 3.912], [5.359, 5.877, 8.411], [7.504, 8.089, 10.473], [7.817, 3.424, 2.903], [9.004, 0.482, 9.167], [8.528, 1.557, 5.732], [5.232, 5.92, 4.807], [5.272, 10.153, 7.36]]}}, "run_times": ["melt and quench on the learned potential PET-MAD-S 1.6, 6 runs (96 to 104 atoms): 8,599 to 12,094 s each on 4 vCPUs (AMD EPYC).", "r²SCAN+rVV10 relaxation in VASP, 6 runs (96 to 104 atoms): 368 to 1,768 s each on 16 vCPUs (AMD EPYC, Intel Xeon).", "r²SCAN response to a field in VASP, 4 runs (96 to 104 atoms): 1,488 to 1,827 s each on 16 vCPUs (Intel Xeon).", "r²SCAN+rVV10 force constants in VASP, 4 runs (96 to 104 atoms): 709 to 1,317 s each on 16 vCPUs (AMD EPYC, Intel Xeon).", "r²SCAN+rVV10 elastic constants in VASP, 6 runs (96 to 104 atoms): 1,136 to 2,473 s each on 16 vCPUs (AMD EPYC, Intel Xeon).", "HSE06 levels in VASP, 4 runs (96 to 104 atoms): 288 to 419 s each on 16 vCPUs (AMD EPYC, Intel Xeon).", "r²SCAN optical spectrum in VASP, 4 runs (96 to 104 atoms): 702 to 1,317 s each on 16 vCPUs (AMD EPYC, Intel Xeon)."]}